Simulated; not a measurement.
{"formula": "Y8Pd2Au", "space_group": "C2/m", "property": "plasma frequency and Fermi velocity", "method": {"name": "r²SCAN", "program": "The DFT code and BoltzTraP2 26.3.1", "known_error": "In our tests on 28 metals, its plasma frequencies missed the measured ones by 13% in the median and were mostly too high, most of all in the magnets Fe and FeSn, at 1.7 and 2.6 times the measured."}, "notes": ["BoltzTraP2 interpolated the bands from 1504 irreducible k-points. The sums over the Fermi surface are at 300 K, without spin–orbit coupling. The plasma frequency is Drude's, unscreened. All electrons are taken to have one mean free path λ, which isn't calculated. Correlations that make electrons heavier are left out.", "These are the figures of the magnetic order that is given, and can change much with that order."], "caution": "The crystal's structure or ground state is in some doubt; see the notes after the results.", "structure": {"cell": {"a": 17.877, "b": 5.144, "c": 6.775, "beta": 106.83}, "sites": [["Y", "4i", 0.0916, 0, 0.4577], ["Y", "4i", 0.1721, 0, 0.9879], ["Y", "4i", 0.2969, 0, 0.6658], ["Y", "4i", 0.4658, 0, 0.2133], ["Pd", "4i", 0.32, 0, 0.2729], ["Au", "2a", 0, 0, 0]], "relaxed_in": "r²SCAN", "starting_structure": "a calculated one from the Alexandria database"}, "values": {"plasma_frequency_eV": 2.2, "rms_fermi_velocity_1e5_m_per_s": 2.28, "resistivity_times_mean_free_path_1e-16_ohm_m2": 24.6, "lowest_plasma_frequency_eV": 1.86, "highest_plasma_frequency_eV": 2.49, "resistivity_times_mean_free_path_along_best_axis_1e-16_ohm_m2": 19.6, "resistivity_times_mean_free_path_along_worst_axis_1e-16_ohm_m2": 32.7, "spin_polarisation_of_current_percent": 10}, "ground_state": {"method": "r²SCAN", "program": "dft", "energy_above_hull_meV_per_atom": 67, "magnetic_order": "ferromagnetic"}, "notes_on_the_results": {"notes": ["The plasma frequency is 2.49 eV along b, 2.20 at 17° from c and 1.86 at 17° from the normal to the bc plane, with a root mean square of 2.20.", "The resistivity times λ is 19.6 × 10⁻¹⁶ Ω m² along b, 24.8 at 12° from c and 32.7 at 12° from the normal to the bc plane, with a harmonic mean of 24.6.", "The mean plasma frequency is 1.63 eV for the majority spin and 1.48 eV for the minority spin, which add in squares. In these sums the two spins have 0.46 and 0.50 states per eV and atom, with root-mean-square velocities of 2.44 and 2.13 × 10⁵ m/s. With one relaxation time, the current's spin polarisation is 10%, in favour of the majority spin.", "The remaining notes are on the crystal's structure and ground state.", "DFT often gives a metal weak moments that the real one lacks, so this one's may not be real."]}, "run_times": {"this_property": ["r²SCAN single point with band energies, 9 runs (11 atoms, 320 k-points, spin-polarised): from 53 s (bands at 69 k-points) to 1.7 min (bands at 320 k-points) on 16 vCPUs (AMD EPYC), summing to 12 min.", "BoltzTraP2, band interpolation and Boltzmann transport, 4 runs (11 atoms): from 4 s (16 bands, 69 irreducible k-points) to 12 s (16 bands, 1,504 irreducible k-points) on 4 vCPUs (AMD EPYC), summing to 25 s.", "Together these used 3.4 vCPU-hours."]}}